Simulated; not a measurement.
{"formula": "Hg2CrPaO6", "space_group": "R-3", "property": "relaxed structure and formation energy", "method": {"name": "r²SCAN+U (U = 1 eV on Cr)", "program": "dft", "known_error": "On oxides and halides with a U in our tests, it missed measured formation enthalpies by 0.03 eV per atom and volumes by 1% on average."}, "notes": ["A learned potential took the relaxation's first steps, and DFT finished it. No distortion of lower symmetry was looked for, except any that an order of spins or orbitals brings, so the crystal may be unstable against one.", "The values with spin–orbit coupling rest on a further run, with no atom moved and the spins started along c. All the others leave it out. With Pa to Cm we haven't tested the coupling's effect on the formation energy against measurement, and it can differ much between functionals and between programs.", "The hull is built from a list of measured and predicted phases of these elements, in the same method. Most of those were relaxed by a learned potential and then loosely by DFT, which in a few left the potential's cell as it was.", "The energies of the metals with a U, and of O₂, F₂ and Cl₂, each have a shift that is fitted to measured formation enthalpies.", "Our list of phases has no other structure of this formula, so none was compared.", "Few compounds of Pa have been made, so a missing competing phase is likelier than usual.", "Protactinium has no stable isotope, so this crystal is radioactive.", "Its gap is called direct or indirect in the zone of the magnetic cell, which is twice as large as the crystal's primitive cell and folds its bands.", "In our tests on oxides, the gap in r²SCAN with a U missed measured ones by 0.5 eV on average, and was about as often too wide as too narrow.", "r²SCAN+U can choose the wrong magnetic order, or give one to a crystal that really has none."], "values": {"formation_energy_eV_per_atom": -2.098, "energy_above_hull_meV_per_atom": 75, "band_gap_eV": 1.11, "gap_is_direct": false, "least_direct_gap_eV": 1.45, "density_g_per_cm3": 9.93, "volume_Å3_per_atom": 13.04, "magnetic_order": "antiferromagnetic", "kind_of_order_is_decided_in_this_method": true, "net_moment_μB_per_formula_unit": 0.0, "formation_energy_with_spin_orbit_eV_per_atom": -2.106, "band_gap_with_spin_orbit_eV": 1.12, "dimensions_of_bonding": 3, "is_polar": false, "nearest_neighbours_Å": {"Cr–O": 2.0, "Pa–O": 2.19, "Hg–O": 2.22}, "neighbours": {"Hg": "3 O at 2.22 Å [HgO₃ trigonal plane]", "Cr": "6 O at 2.00 Å [CrO₆ octahedron]", "Pa": "6 O at 2.19 Å [PaO₆ octahedron]", "O": "1 Cr at 2.00 Å, 1 Pa at 2.19 Å and 1 Hg at 2.22 Å"}, "shortest_distances_of_other_pairs_Å": {"Hg–Cr": 3.42, "Hg–Pa": 3.47, "Hg–Hg": 3.93}, "lowest_mixture_of_other_formulas": [{"formula": "CrPaO4", "space_group": "Pbcn", "share_of_atoms": 0.6, "formation_energy_eV_per_atom": -3.303, "structure_is_by_analogy": true}, {"formula": "HgO", "space_group": "Pnma", "share_of_atoms": 0.4, "formation_energy_eV_per_atom": -0.477, "structure_is_from": "the Materials Project"}], "energy_above_that_mixture_meV_per_atom": 75}, "structure": {"cell": {"a": 5.587, "c": 14.476}, "sites": [["Hg", "6c", 0, 0, 0.2557], ["Cr", "3a", 0, 0, 0], ["Pa", "3b", 0, 0, 0.5], ["O", "18f", 0.0157, 0.4054, 0.7457]], "relaxed_in": "r²SCAN+U (U = 1 eV on Cr)", "before_relaxation": {"source": "a calculated one from the Alexandria database", "space_group": "R-3", "cell": {"a": 5.655, "c": 14.69}, "sites": [["Hg", "6c", 0, 0, 0.2565], ["Cr", "3a", 0, 0, 0], ["Pa", "3b", 0, 0, 0.5], ["O", "18f", 0.0128, 0.4054, 0.7462]]}}, "notes_on_the_results": {"notes": ["Through its 3 O, Hg shares corners with 3 Cr and 3 Pa. Through its 6 O, Cr shares corners with 6 Hg and 6 Pa. Through its 6 O, Pa shares corners with 6 Hg and 6 Cr.", "The formation energy is relative to solid Hg, Cr's fitted energy, tetragonal Pa and O₂'s fitted energy.", "Occupations of the d shells' natural orbitals, out of 1 for each spin, with U = 1 eV on Cr: Cr, majority 0.97 × 3, 0.30 × 2 and minority 0.23 × 2, 0.09, 0.08 × 2."]}, "run_times": {"relaxation_and_ground_state": ["The learned potential PET-OMat, first guess at the structure, which DFT may not use (10 atoms): 12 s on 4 vCPUs (Intel Xeon).", "r²SCAN+U single point, 4 runs: from 5 s (10 atoms, 4×4×4 k-mesh, light settings) to 24 s (20 atoms, 32 k-points, spin-polarised, light settings) on 4 vCPUs (Intel Xeon), summing to 64 s.", "r²SCAN+U single point, 5 runs (spin-polarised): from 6 s (20 atoms, 32 k-points, light settings) to 65 s (20 atoms, 162 k-points) on 16 vCPUs (Intel Xeon), summing to 2.0 min.", "r²SCAN+U relaxation (10 atoms, 4×4×4 k-mesh, spin-polarised, 7 steps): 47 s on 4 vCPUs (Intel Xeon).", "r²SCAN+U single point with band energies, 3 runs (20 atoms, spin-polarised): from 27 s (24 k-points, bands at 14 k-points) to 1.9 min (162 k-points, bands at 146 k-points) on 16 vCPUs (Intel Xeon), summing to 3.3 min.", "r²SCAN+U+SOC single point with band energies (20 atoms, 24 k-points, bands at 14 k-points): 2.9 min on 16 vCPUs (Intel Xeon).", "Together these used 2.3 vCPU-hours."]}}